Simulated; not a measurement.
{"formula": "La2NiGa7", "space_group": "P-4m2", "property": "plasma frequency and Fermi velocity", "method": {"name": "r²SCAN", "program": "The DFT code and BoltzTraP2 26.3.1", "known_error": "In our tests on 28 metals, its plasma frequencies missed the measured ones by 13% in the median and were mostly too high, most of all in the magnets Fe and FeSn, at 1.7 and 2.6 times the measured."}, "notes": ["BoltzTraP2 interpolated the bands from 1768 irreducible k-points. The sums over the Fermi surface are at 300 K, without spin–orbit coupling. The plasma frequency is Drude's, unscreened. All electrons are taken to have one mean free path λ, which isn't calculated. Correlations that make electrons heavier are left out."], "values": {"plasma_frequency_eV": 3.37, "rms_fermi_velocity_1e5_m_per_s": 4.8, "resistivity_times_mean_free_path_1e-16_ohm_m2": 22.3, "lowest_plasma_frequency_eV": 2.36, "highest_plasma_frequency_eV": 3.77, "resistivity_times_mean_free_path_along_best_axis_1e-16_ohm_m2": 18.1, "resistivity_times_mean_free_path_along_worst_axis_1e-16_ohm_m2": 41.0}, "structure": {"cell": {"a": 4.308, "c": 10.43}, "sites": [["La", "2g", 0, 0.5, 0.2422], ["Ni", "1a", 0, 0, 0], ["Ga", "1b", 0.5, 0.5, 0], ["Ga", "1c", 0.5, 0.5, 0.5], ["Ga", "1d", 0, 0, 0.5], ["Ga", "2g", 0, 0.5, 0.6388], ["Ga", "2g", 0, 0.5, 0.8803]], "relaxed_in": "r²SCAN", "starting_structure": "a calculated one from the Alexandria database"}, "ground_state": {"method": "r²SCAN", "program": "dft", "energy_above_hull_meV_per_atom": 63, "magnetic_order": "none"}, "notes_on_the_results": {"notes": ["The plasma frequency is 3.77 eV in the ab plane and 2.36 along c, with a root mean square of 3.37. On their own k-mesh, these sums have 0.36 states per eV and atom at the Fermi level.", "The resistivity times λ is 18.1 × 10⁻¹⁶ Ω m² in the ab plane and 41.0 along c, with a harmonic mean of 22.3.", "The remaining notes are on the crystal's structure and ground state.", "The crystal lies 63 meV per atom above another structure of this formula, one built by analogy with a form of La₂NiAl₇, in space group I4_1md."]}, "run_times": {"this_property": ["r²SCAN single point with band energies (10 atoms, 256 k-points, bands at 50 k-points): 44 s on 4 vCPUs (Intel Xeon).", "r²SCAN single point with band energies, 8 runs (10 atoms, 256 k-points): from 21 s (bands at 115 k-points) to 1.7 min (bands at 1,768 k-points) on 16 vCPUs (Intel Xeon), summing to 6.5 min.", "BoltzTraP2, band interpolation and Boltzmann transport, 5 runs (10 atoms): from 4 s (5 bands, 50 irreducible k-points) to 32 s (6 bands, 1,768 irreducible k-points) on 4 vCPUs (AMD EPYC), summing to 52 s.", "Together these used 1.8 vCPU-hours."]}}